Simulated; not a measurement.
{"formula": "Cs2SnPo3", "space_group": "C2/m", "property": "relaxed structure and formation energy", "method": {"name": "r²SCAN+rVV10", "program": "our DFT code", "known_error": "On compounds with a large volume per atom in our tests, it missed measured formation enthalpies by 0.06 eV per atom and volumes by 1.7% on average."}, "notes": ["A learned potential took the relaxation's first steps, and DFT finished it. No distortion of lower symmetry was looked for, except any that an order of spins or orbitals brings, so the crystal may be unstable against one.", "The values with spin–orbit coupling rest on a further run, with no atom moved. All the others leave it out. In our tests on six compounds, our DFT code and VASP differed by 0.01 eV per atom on average in the coupling's effect on the formation energy.", "The hull is built from a list of measured and predicted phases of these elements, in the same method. Most of those were relaxed by a learned potential and then loosely by DFT, which in a few left the potential's cell as it was.", "Without spin–orbit coupling, which lowers free atoms of Tl, Pb, Bi and Po, the cohesive energy is too high.", "The density takes Po's mass number as 209.", "A label such as Cs1 counts that element's sites, in the structure's order.", "Nearly all the compounds of Po from which the hull is built are copies of like elements' compounds, so a missing competing phase is likelier than usual.", "Polonium has no stable isotope, so this crystal is radioactive.", "Its two gaps alone don't show whether spin–orbit coupling has inverted the bands.", "Without spin–orbit coupling, the gap in r²SCAN+rVV10 of a compound of Pb, Bi or Po can be far wider than the real one, as it is in PbTe and Bi₂Te₃.", "With spin–orbit coupling a gap in r²SCAN+rVV10 is usually too narrow, unless the bands are inverted, so it needn't be nearer the real one than the gap without."], "caution": "Some of these results are doubtful; see the notes after them.", "values": {"formation_energy_eV_per_atom": -0.711, "energy_above_hull_meV_per_atom": 32, "cohesive_energy_eV_per_atom": 2.77, "band_gap_eV": 0.61, "gap_is_direct": false, "least_direct_gap_eV": 0.68, "density_g_per_cm3": 5.84, "volume_Å3_per_atom": 47.97, "magnetic_order": "none", "formation_energy_with_spin_orbit_eV_per_atom": -0.67, "band_gap_with_spin_orbit_eV": 0.23, "least_direct_gap_with_spin_orbit_eV": 0.47, "dimensions_of_bonding": 3, "is_polar": false, "nearest_neighbours_Å": {"Sn–Po": 2.79, "Cs–Po": 3.78}, "neighbours": {"Cs1": "7 Po at 3.78 to 4.15 Å, 3 Sn (2 at 4.51 and 1 at 4.53 Å) and 1 Cs at 4.65 Å", "Cs2": "9 Po at 3.83 to 4.59 Å, 2 Sn at 4.48 and 4.60 Å and 1 Cs at 4.65 Å [2 more Sn at 4.98 Å]", "Sn": "4 Po (1 at 2.79, 1 at 2.81 and 2 at 2.94 Å) [tetrahedron, angles 93 to 118°]", "Po1": "2 Sn at 2.94 Å (87° apart), 1 Po at 3.70 Å and 6 Cs (2 at 4.15, 2 at 4.34 and 2 at 4.59 Å) [1 more Po at 4.27 Å]", "Po2": "1 Sn at 2.79 Å and 5 Cs at 3.78 to 4.08 Å", "Po3": "1 Sn at 2.81 Å, 1 Po at 3.66 Å and 5 Cs at 3.86 to 4.14 Å"}, "lowest_mixture_of_other_formulas": [{"formula": "Cs3SnPo3", "space_group": "C2/c", "share_of_atoms": 0.467, "formation_energy_eV_per_atom": -0.917, "structure_is_by_analogy": true}, {"formula": "Cs2SnPo4", "space_group": "Pnma", "share_of_atoms": 0.467, "formation_energy_eV_per_atom": -0.655, "structure_is_by_analogy": true}, {"formula": "SnPo", "space_group": "Fm-3m", "share_of_atoms": 0.067, "formation_energy_eV_per_atom": -0.144, "structure_is_by_analogy": true}], "energy_above_that_mixture_meV_per_atom": 32}, "structure": {"cell": {"a": 14.834, "b": 7.965, "c": 11.132, "beta": 118.91}, "sites": [["Cs", "4i", 0.1067, 0, 0.3787], ["Cs", "4i", 0.3004, 0, 0.1523], ["Sn", "4i", 0.3833, 0, 0.8043], ["Po", "4g", 0, 0.2321, 0], ["Po", "4i", 0.1817, 0, 0.761], ["Po", "4i", 0.4126, 0, 0.5727]], "relaxed_in": "r²SCAN+rVV10", "before_relaxation": {"source": "a guess, made by putting other elements into another crystal's structure, with its cell estimated from like compounds, by learned potentials and a fit to DFT's volumes", "space_group": "C2/m", "cell": {"a": 15.233, "b": 7.901, "c": 11.491, "beta": 120.46}, "sites": [["Cs", "4i", 0.1089, 0, 0.3833], ["Cs", "4i", 0.3003, 0, 0.1534], ["Sn", "4i", 0.3835, 0, 0.8068], ["Po", "4g", 0, 0.2251, 0], ["Po", "4i", 0.1851, 0, 0.7592], ["Po", "4i", 0.4111, 0, 0.5823]]}}, "notes_on_the_results": {"notes": ["With a gap as narrow as this crystal's, r²SCAN+rVV10 can put the wrong valley lowest, as it does in Ge.", "The formation energy is relative to bcc Cs, grey Sn and simple cubic Po.", "Another structure of this formula, one built by analogy with a form of K₂SnTe₃, in space group Cmce, lies 9 meV per atom below the crystal. That structure has a formation energy of −0.720 eV per atom and 45.9 Å³ per atom, and is listed with 24 atoms in its primitive cell. On its own mesh of k-points, that structure's gap is 0.9 eV in r²SCAN+rVV10 (a full calculation, which looks between those k-points, may find it up to 1 eV narrower, or closed).", "The relaxed crystal is itself among the listed phases, one built by analogy with a form of Cs₂SnSe₃.", "No moments survive from a start with parallel spins.", "The band gap is indirect, from Γ to the zone-boundary point k = (1, 0, −0.5). The least direct gap lies at the zone-boundary point k = (1, 0, −0.5). Here k is in the reciprocal axes of the conventional cell."]}, "run_times": {"relaxation_and_ground_state": ["The learned potential PET-MAD, first guess at the structure, which DFT may not use (12 atoms): 14 s on 4 vCPUs (AMD EPYC).", "Our DFT code, r²SCAN+rVV10 single point, 2 runs (12 atoms): 72 s (30 k-points) and 2.9 min (18 k-points, spin-polarised) on 4 vCPUs (Intel Xeon).", "Our DFT code, r²SCAN+rVV10 relaxation, 2 runs (12 atoms): 54 s (72 k-points, 2 steps) and 5.8 min (36 k-points, 18 steps) on 16 vCPUs.", "Our DFT code, r²SCAN+rVV10 single point with band energies, 2 runs (12 atoms, 48 k-points): 42 s (bands at 35 k-points) and 47 s (bands at 87 k-points) on 16 vCPUs (Intel Xeon).", "Our DFT code, r²SCAN+rVV10+SOC single point with band energies, 2 runs (12 atoms, 30 k-points): 3.1 min (bands at 12 k-points) and 27 min (with a search for the band edges over many further k-points) on 16 vCPUs (Intel Xeon).", "Together these used 10 vCPU-hours."]}}